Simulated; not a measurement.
{"material": "amorphous Zr₀.₇Y₀.₃O₁.₈₅ on GaN", "family": "amorphous insulators on GaN and silicon carbide", "design": {"channel": "GaN", "host": "Zr", "guest": "Y", "share": 0.3, "nitrogen": 0}, "what": "one periodic stack of amorphous Zr₀.₇Y₀.₃O₁.₈₅ and GaN(0001), with two interfaces", "formula": "Ga120Y12Zr28H18N120O83", "method": "Quenched from the melt with the learned potential PET-MAD, and partly relaxed in r²SCAN with the channel's inner planes held. The barriers use this stack's line-up, HSE06 edges for the channel, and dielectric-dependent PBE0 edges for the vibrating glass. The channel is two mirrored halves, whose backs are capped with hydrogen and face each other across a gap.", "check_against_measurements": {"summary": "Barriers for holes were compared with 18 photoemission values from three groups, mostly of simple oxides on GaN. A change of insulator within one group's values was 0.63 eV off, against 1.03 eV for predicting no change, but among the metal oxides alone it was hardly better than predicting no change. Barriers for electrons failed the same check (1.6 eV off, no better than no change), and oxynitrides, the interface's own dipole and the other properties are unchecked.", "properties": {"barrier for holes": {"bar": "missed, with an error in a change of 0.63 eV, where 0.5 was allowed and predicting no change gives 1.03", "least_change_taken_as_resolved": "0.65 eV"}}, "failed": {"barrier for electrons": "an error in a change of 1.63 eV, against a bar of 0.50 and 1.60 for predicting no change"}}, "known_limit": "Against 12 measured cases on GaN and SiC, ten of this method's conduction edges were within about 0.8 eV, as often high as low. MgO's was about 3 eV too low, and that of an oxide of Al and Ti 1.5 eV too high. So a change in the barrier for electrons between insulators was no better than predicting none.", "caveats": ["By our own rule, a cell is partly crystallised if its cations' strongest Bragg peak is over half a perfect crystal's. Glassy ones have 0.15 to 0.4 of it, and some lie between.", "The hybrid's gaps of these glasses can miss those of real films by about 2 eV either way. Silica's is 9.9 eV against a measured 8.9 (Afanas'ev and Stesmans, 2000), and MgO's barriers on GaN are 2.3 eV for holes and 0.1 for electrons, against a measured 1.2 and 2.8 (Supardan and colleagues, 2019)."], "against_photoemission": "This very pair wasn't compared. In the check's ZrO₂ on GaN, the insulator's conduction edge over the channel's valence edge is 0.32 eV below one group's measured value, and the barrier for holes is 0.75 eV above one group's measured value. This design may miss by another amount.", "quench_ps": 13.8, "partly_crystallised": false, "strongest_bragg_peak_of_the_cations": 0.234, "barriers_ev": {"electrons": 1.672, "holes": 0.951}, "r2scan_gap_at_one_k_point_ev": 2.213, "largest_force_left_ev_angstrom": 0.08, "structure_from_learned_potential": {"lattice_angstrom": [[9.567, 5.524, 0.0], [-9.567, 5.524, 0.0], [0.0, 0.0, 47.403]], "sites_fractional": [["Ga", 0.9963, 0.5025, 0.5929], ["Ga", 0.163, 0.8349, 0.5911], ["Ga", 0.9993, 0.0007, 0.5936], ["Ga", 0.1591, 0.3342, 0.592], ["Ga", 0.3331, 0.6676, 0.5846], ["Ga", 0.3282, 0.172, 0.5914], ["Ga", 0.5051, 0.4989, 0.5944], ["Ga", 0.6648, 0.8315, 0.5905], ["Ga", 0.4962, 0.0037, 0.5899], ["Ga", 0.666, 0.3321, 0.5927], ["Ga", 0.8318, 0.6688, 0.5919], ["Ga", 0.8274, 0.1619, 0.5909], ["N", 0.1648, 0.6664, 0.5781], ["N", 0.3283, 0.0036, 0.5783], ["N", 0.162, 0.1698, 0.5779], ["N", 0.3349, 0.4993, 0.5801], ["N", 0.4989, 0.8354, 0.5771], ["N", 0.4998, 0.3337, 0.5785], ["N", 0.6637, 0.665, 0.5781], ["N", 0.8324, 0.9977, 0.5783], ["N", 0.6642, 0.167, 0.5773], ["N", 0.8304, 0.5009, 0.5787], ["N", 0.9978, 0.8351, 0.5781], ["N", 0.9936, 0.3347, 0.5786], ["Ga", 0.1644, 0.6663, 0.5363], ["Ga", 0.3324, 0.0009, 0.537], ["Ga", 0.1656, 0.1663, 0.5372], ["Ga", 0.3341, 0.4976, 0.5371], ["Ga", 0.5017, 0.8351, 0.5358], ["Ga", 0.5005, 0.3334, 0.5375], ["Ga", 0.6663, 0.6658, 0.5372], ["Ga", 0.8343, 0.0, 0.5372], ["Ga", 0.667, 0.1677, 0.5367], ["Ga", 0.8325, 0.4999, 0.5375], ["Ga", 0.9991, 0.834, 0.5373], ["Ga", 0.9989, 0.3336, 0.5374], ["N", 0.0, 0.5, 0.5236], ["N", 0.1667, 0.8333, 0.5236], ["N", 0.0, 0.0, 0.5236], ["N", 0.1667, 0.3333, 0.5236], ["N", 0.3333, 0.6667, 0.5236], ["N", 0.3333, 0.1667, 0.5236], ["N", 0.5, 0.5, 0.5236], ["N", 0.6667, 0.8333, 0.5236], ["N", 0.5, 0.0, 0.5236], ["N", 0.6667, 0.3333, 0.5236], ["N", 0.8333, 0.6667, 0.5236], ["N", 0.8333, 0.1667, 0.5236], ["Ga", 0.0, 0.5, 0.4823], ["Ga", 0.1667, 0.8333, 0.4823], ["Ga", 0.0, 0.0, 0.4823], ["Ga", 0.1667, 0.3333, 0.4823], ["Ga", 0.3333, 0.6667, 0.4823], ["Ga", 0.3333, 0.1667, 0.4823], ["Ga", 0.5, 0.5, 0.4823], ["Ga", 0.6667, 0.8333, 0.4823], ["Ga", 0.5, 0.0, 0.4823], ["Ga", 0.6667, 0.3333, 0.4823], ["Ga", 0.8333, 0.6667, 0.4823], ["Ga", 0.8333, 0.1667, 0.4823], ["N", 0.1667, 0.6667, 0.4688], ["N", 0.3333, 1.0, 0.4688], ["N", 0.1667, 0.1667, 0.4688], ["N", 0.3333, 0.5, 0.4688], ["N", 0.5, 0.8333, 0.4688], ["N", 0.5, 0.3333, 0.4688], ["N", 0.6667, 0.6667, 0.4688], ["N", 0.8333, 1.0, 0.4688], ["N", 0.6667, 0.1667, 0.4688], ["N", 0.8333, 0.5, 0.4688], ["N", 0.0, 0.8333, 0.4688], ["N", 1.0, 0.3333, 0.4688], ["Ga", 0.1667, 0.6667, 0.4275], ["Ga", 0.3333, 1.0, 0.4275], ["Ga", 0.1667, 0.1667, 0.4275], ["Ga", 0.3333, 0.5, 0.4275], ["Ga", 0.5, 0.8333, 0.4275], ["Ga", 0.5, 0.3333, 0.4275], ["Ga", 0.6667, 0.6667, 0.4275], ["Ga", 0.8333, 1.0, 0.4275], ["Ga", 0.6667, 0.1667, 0.4275], ["Ga", 0.8333, 0.5, 0.4275], ["Ga", 0.0, 0.8333, 0.4275], ["Ga", 1.0, 0.3333, 0.4275], ["N", 0.0, 0.5, 0.414], ["N", 0.1667, 0.8333, 0.414], ["N", 0.0, 0.0, 0.414], ["N", 0.1667, 0.3333, 0.414], ["N", 0.3333, 0.6667, 0.414], ["N", 0.3333, 0.1667, 0.414], ["N", 0.5, 0.5, 0.414], ["N", 0.6667, 0.8333, 0.414], ["N", 0.5, 0.0, 0.414], ["N", 0.6667, 0.3333, 0.414], ["N", 0.8333, 0.6667, 0.414], ["N", 0.8333, 0.1667, 0.414], ["Ga", 0.0, 0.5, 0.3727], ["Ga", 0.1667, 0.8333, 0.3727], ["Ga", 0.0, 0.0, 0.3727], ["Ga", 0.1667, 0.3333, 0.3727], ["Ga", 0.3333, 0.6667, 0.3727], ["Ga", 0.3333, 0.1667, 0.3727], ["Ga", 0.5, 0.5, 0.3727], ["Ga", 0.6667, 0.8333, 0.3727], ["Ga", 0.5, 0.0, 0.3727], ["Ga", 0.6667, 0.3333, 0.3727], ["Ga", 0.8333, 0.6667, 0.3727], ["Ga", 0.8333, 0.1667, 0.3727], ["N", 0.1667, 0.6667, 0.3592], ["N", 0.3333, 1.0, 0.3592], ["N", 0.1667, 0.1667, 0.3592], ["N", 0.3333, 0.5, 0.3592], ["N", 0.5, 0.8333, 0.3592], ["N", 0.5, 0.3333, 0.3592], ["N", 0.6667, 0.6667, 0.3592], ["N", 0.8333, 1.0, 0.3592], ["N", 0.6667, 0.1667, 0.3592], ["N", 0.8333, 0.5, 0.3592], ["N", 0.0, 0.8333, 0.3592], ["N", 1.0, 0.3333, 0.3592], ["H", 0.3333, 1.0, 0.3377], ["H", 0.1667, 0.1667, 0.3377], ["H", 0.3333, 0.5, 0.3377], ["H", 0.5, 0.8333, 0.3377], ["H", 0.6667, 0.6667, 0.3377], ["H", 0.6667, 0.1667, 0.3377], ["H", 0.8333, 0.5, 0.3377], ["H", 0.0, 0.8333, 0.3377], ["H", 1.0, 0.3333, 0.3377], ["Ga", 0.0111, 0.4902, 0.0024], ["Ga", 0.1716, 0.8321, 0.9996], ["Ga", 0.0028, 0.001, 0.0007], ["Ga", 0.1599, 0.3453, 0.0009], ["Ga", 0.3392, 0.6694, 0.9997], ["Ga", 0.3344, 0.1677, 0.9969], ["Ga", 0.5042, 0.502, 0.9993], ["Ga", 0.6678, 0.8308, 0.0006], ["Ga", 0.5094, 0.0072, 0.998], ["Ga", 0.6702, 0.3353, 0.0009], ["Ga", 0.8393, 0.6681, 0.0013], ["Ga", 0.832, 0.1624, 0.0011], ["N", 0.1713, 0.6669, 0.0136], ["N", 0.3373, 0.0007, 0.0123], ["N", 0.1681, 0.1748, 0.0112], ["N", 0.3377, 0.5015, 0.0131], ["N", 0.5043, 0.838, 0.0131], ["N", 0.5014, 0.3343, 0.0126], ["N", 0.6705, 0.6662, 0.014], ["N", 0.8338, 0.9967, 0.0138], ["N", 0.6699, 0.1698, 0.014], ["N", 0.843, 0.5005, 0.0129], ["N", 0.0065, 0.8357, 0.0137], ["N", 0.9901, 0.32, 0.0176], ["Ga", 0.1678, 0.6675, 0.0548], ["Ga", 0.3345, 0.0004, 0.0538], ["Ga", 0.1675, 0.1682, 0.0537], ["Ga", 0.3343, 0.5004, 0.0545], ["Ga", 0.5006, 0.8347, 0.0543], ["Ga", 0.4995, 0.3331, 0.0541], ["Ga", 0.6668, 0.6666, 0.055], ["Ga", 0.8335, 0.9998, 0.0549], ["Ga", 0.667, 0.1667, 0.0549], ["Ga", 0.8346, 0.4997, 0.0547], ["Ga", 0.0014, 0.8338, 0.0548], ["Ga", 0.9986, 0.3313, 0.0569], ["N", 0.0, 0.5, 0.0683], ["N", 0.1667, 0.8333, 0.0683], ["N", 0.0, 0.0, 0.0683], ["N", 0.1667, 0.3333, 0.0683], ["N", 0.3333, 0.6667, 0.0683], ["N", 0.3333, 0.1667, 0.0683], ["N", 0.5, 0.5, 0.0683], ["N", 0.6667, 0.8333, 0.0683], ["N", 0.5, 0.0, 0.0683], ["N", 0.6667, 0.3333, 0.0683], ["N", 0.8333, 0.6667, 0.0683], ["N", 0.8333, 0.1667, 0.0683], ["Ga", 0.0, 0.5, 0.1096], ["Ga", 0.1667, 0.8333, 0.1096], ["Ga", 0.0, 0.0, 0.1096], ["Ga", 0.1667, 0.3333, 0.1096], ["Ga", 0.3333, 0.6667, 0.1096], ["Ga", 0.3333, 0.1667, 0.1096], ["Ga", 0.5, 0.5, 0.1096], ["Ga", 0.6667, 0.8333, 0.1096], ["Ga", 0.5, 0.0, 0.1096], ["Ga", 0.6667, 0.3333, 0.1096], ["Ga", 0.8333, 0.6667, 0.1096], ["Ga", 0.8333, 0.1667, 0.1096], ["N", 0.1667, 0.6667, 0.1231], ["N", 0.3333, 1.0, 0.1231], ["N", 0.1667, 0.1667, 0.1231], ["N", 0.3333, 0.5, 0.1231], ["N", 0.5, 0.8333, 0.1231], ["N", 0.5, 0.3333, 0.1231], ["N", 0.6667, 0.6667, 0.1231], ["N", 0.8333, 1.0, 0.1231], ["N", 0.6667, 0.1667, 0.1231], ["N", 0.8333, 0.5, 0.1231], ["N", 0.0, 0.8333, 0.1231], ["N", 1.0, 0.3333, 0.1231], ["Ga", 0.1667, 0.6667, 0.1644], ["Ga", 0.3333, 1.0, 0.1644], ["Ga", 0.1667, 0.1667, 0.1644], ["Ga", 0.3333, 0.5, 0.1644], ["Ga", 0.5, 0.8333, 0.1644], ["Ga", 0.5, 0.3333, 0.1644], ["Ga", 0.6667, 0.6667, 0.1644], ["Ga", 0.8333, 1.0, 0.1644], ["Ga", 0.6667, 0.1667, 0.1644], ["Ga", 0.8333, 0.5, 0.1644], ["Ga", 0.0, 0.8333, 0.1644], ["Ga", 1.0, 0.3333, 0.1644], ["N", 0.0, 0.5, 0.1779], ["N", 0.1667, 0.8333, 0.1779], ["N", 0.0, 0.0, 0.1779], ["N", 0.1667, 0.3333, 0.1779], ["N", 0.3333, 0.6667, 0.1779], ["N", 0.3333, 0.1667, 0.1779], ["N", 0.5, 0.5, 0.1779], ["N", 0.6667, 0.8333, 0.1779], ["N", 0.5, 0.0, 0.1779], ["N", 0.6667, 0.3333, 0.1779], ["N", 0.8333, 0.6667, 0.1779], ["N", 0.8333, 0.1667, 0.1779], ["Ga", 0.0, 0.5, 0.2192], ["Ga", 0.1667, 0.8333, 0.2192], ["Ga", 0.0, 0.0, 0.2192], ["Ga", 0.1667, 0.3333, 0.2192], ["Ga", 0.3333, 0.6667, 0.2192], ["Ga", 0.3333, 0.1667, 0.2192], ["Ga", 0.5, 0.5, 0.2192], ["Ga", 0.6667, 0.8333, 0.2192], ["Ga", 0.5, 0.0, 0.2192], ["Ga", 0.6667, 0.3333, 0.2192], ["Ga", 0.8333, 0.6667, 0.2192], ["Ga", 0.8333, 0.1667, 0.2192], ["N", 0.1667, 0.6667, 0.2327], ["N", 0.3333, 1.0, 0.2327], ["N", 0.1667, 0.1667, 0.2327], ["N", 0.3333, 0.5, 0.2327], ["N", 0.5, 0.8333, 0.2327], ["N", 0.5, 0.3333, 0.2327], ["N", 0.6667, 0.6667, 0.2327], ["N", 0.8333, 1.0, 0.2327], ["N", 0.6667, 0.1667, 0.2327], ["N", 0.8333, 0.5, 0.2327], ["N", 0.0, 0.8333, 0.2327], ["N", 1.0, 0.3333, 0.2327], ["H", 0.3333, 1.0, 0.2542], ["H", 0.1667, 0.1667, 0.2542], ["H", 0.3333, 0.5, 0.2542], ["H", 0.5, 0.8333, 0.2542], ["H", 0.6667, 0.6667, 0.2542], ["H", 0.6667, 0.1667, 0.2542], ["H", 0.8333, 0.5, 0.2542], ["H", 0.0, 0.8333, 0.2542], ["H", 1.0, 0.3333, 0.2542], ["O", 0.8185, 0.7998, 0.7933], ["O", 0.3655, 0.6827, 0.961], ["O", 0.9011, 0.4895, 0.6844], ["O", 0.1539, 0.8168, 0.6294], ["Zr", 0.0202, 0.4432, 0.8191], ["O", 0.5891, 0.9474, 0.7252], ["Zr", 0.2823, 0.7128, 0.8687], ["Zr", 0.3074, 0.9148, 0.6597], ["O", 0.6672, 0.9772, 0.8027], ["O", 0.7155, 0.7233, 0.8402], ["O", 0.9376, 0.2168, 0.823], ["O", 0.6554, 0.3105, 0.6314], ["O", 0.1966, 0.9908, 0.7622], ["O", 0.7783, 0.5186, 0.8576], ["Zr", 0.4337, 0.4282, 0.7145], ["O", 0.8787, 0.6619, 0.9112], ["Zr", 0.6676, 0.6783, 0.6572], ["Zr", 0.6857, 0.1618, 0.724], ["O", 0.707, 0.1502, 0.681], ["O", 0.692, 0.3781, 0.9062], ["O", 0.0253, 0.024, 0.6318], ["O", 0.4093, 0.1055, 0.6745], ["O", 0.1084, 0.2387, 0.8783], ["Y", 0.4968, 0.6242, 0.8336], ["Zr", 0.6901, 0.5181, 0.937], ["O", 0.7551, 0.8309, 0.7464], ["O", 0.4328, 0.8436, 0.6715], ["Zr", 0.9074, 0.1885, 0.866], ["Y", 0.6679, 0.3437, 0.7802], ["Zr", 0.8465, 0.9903, 0.8123], ["O", 0.8698, 0.4664, 0.8041], ["O", 0.1652, 0.8149, 0.9598], ["O", 0.6424, 0.8167, 0.6292], ["Zr", 0.9738, 0.8713, 0.7601], ["O", 0.4665, 0.6146, 0.7891], ["O", 0.5496, 0.0505, 0.9599], ["Zr", 0.1749, 0.8609, 0.8238], ["O", 0.1683, 0.9271, 0.9087], ["O", 0.6972, 0.866, 0.6804], ["Y", 0.1001, 0.2448, 0.7219], ["Zr", 0.8251, 0.9887, 0.9381], ["O", 0.8342, 0.1544, 0.9611], ["O", 0.2803, 0.2718, 0.6894], ["O", 0.9521, 0.391, 0.8618], ["O", 0.6655, 0.8443, 0.9081], ["O", 0.4027, 0.7903, 0.9071], ["O", 0.5497, 0.1051, 0.9066], ["O", 0.8917, 0.9985, 0.8542], ["Y", 0.3613, 0.9344, 0.7551], ["O", 0.1424, 0.6515, 0.834], ["O", 0.5353, 0.5327, 0.9601], ["O", 0.0051, 0.0592, 0.783], ["O", 0.3236, 0.2073, 0.63], ["Zr", 0.5853, 0.9562, 0.8893], ["O", 0.7948, 0.1117, 0.9068], ["Y", 0.1672, 0.5624, 0.9355], ["O", 0.1068, 0.4441, 0.9734], ["Zr", 0.9756, 0.6654, 0.6582], ["Zr", 0.8017, 0.9617, 0.7164], ["O", 0.6594, 0.522, 0.7992], ["O", 0.8162, 0.6755, 0.6835], ["O", 0.6006, 0.4582, 0.7441], ["Zr", 0.8433, 0.6501, 0.8213], ["O", 0.9879, 0.5157, 0.6316], ["O", 0.5415, 0.1433, 0.7544], ["O", 0.3146, 0.5019, 0.9175], ["Zr", 0.5024, 0.2934, 0.6551], ["O", 0.3453, 0.2202, 0.887], ["O", 0.1328, 0.3374, 0.6304], ["O", 0.558, 0.2039, 0.8209], ["O", 0.1422, 0.4473, 0.7877], ["O", 0.6828, 0.3537, 0.9614], ["O", 0.5053, 0.8214, 0.853], ["O", 0.0001, 0.0044, 0.7239], ["O", 0.2492, 0.4778, 0.7188], ["O", 0.1166, 0.6362, 0.8956], ["O", 0.3148, 0.7222, 0.7455], ["O", 0.5003, 0.5856, 0.6839], ["Zr", 0.6346, 0.9802, 0.6529], ["O", 0.5881, 0.4002, 0.6917], ["Y", 0.4418, 0.729, 0.707], ["O", 0.4959, 0.6128, 0.7377], ["O", 0.3276, 0.1464, 0.9593], ["Y", 0.1264, 0.038, 0.8746], ["Y", 0.2259, 0.1651, 0.7875], ["O", 0.9774, 0.9727, 0.9617], ["Zr", 0.7809, 0.5194, 0.7148], ["O", 0.3571, 0.9082, 0.7992], ["Y", 0.5576, 0.3067, 0.8642], ["Zr", 0.6443, 0.6396, 0.7668], ["Zr", 0.5296, 0.0064, 0.8253], ["Y", 0.9065, 0.3194, 0.6581], ["O", 0.9985, 0.804, 0.8513], ["O", 0.5392, 0.4977, 0.6329], ["O", 0.8349, 0.6849, 0.6306], ["Zr", 0.5037, 0.6757, 0.9332], ["O", 0.9228, 0.404, 0.9238], ["O", 0.8627, 0.6712, 0.7445], ["O", 0.7844, 0.3653, 0.7383], ["O", 0.2939, 0.326, 0.7531], ["O", 0.8436, 0.668, 0.9622], ["O", 0.5989, 0.5852, 0.9076], ["Zr", 0.1439, 0.1953, 0.6534], ["Y", 0.7884, 0.7589, 0.8819], ["Zr", 0.3121, 0.3861, 0.8835], ["O", 0.8627, 0.1571, 0.7316], ["O", 0.3398, 0.9159, 0.855], ["Zr", 0.7206, 0.2281, 0.9344], ["O", 0.4817, 0.9836, 0.628], ["O", 0.9379, 0.9391, 0.9093], ["Zr", 0.3, 0.5454, 0.7608], ["O", 0.6694, 0.8309, 0.9608], ["O", 0.7959, 0.1347, 0.6292], ["O", 0.6838, 0.0993, 0.8574], ["O", 0.0246, 0.7659, 0.7946], ["O", 0.0041, 0.208, 0.6799], ["Y", 0.3594, 0.0099, 0.9349], ["O", 0.4623, 0.431, 0.8531], ["Zr", 0.0148, 0.8352, 0.9368], ["O", 0.2048, 0.059, 0.8283], ["O", 0.2975, 0.5408, 0.8588], ["O", 0.1396, 0.791, 0.683], ["Zr", 0.9062, 0.5081, 0.8893]]}, "structure_after_r2scan": {"lattice_angstrom": [[9.567, 5.524, 0.0], [-9.567, 5.524, 0.0], [0.0, 0.0, 47.403]], "sites_fractional": [["Ga", 0.9957, 0.5, 0.5932], ["Ga", 0.1626, 0.8327, 0.5915], ["Ga", 0.9991, 0.999, 0.5938], ["Ga", 0.1591, 0.3327, 0.5922], ["Ga", 0.3331, 0.6664, 0.5851], ["Ga", 0.328, 0.17, 0.5915], ["Ga", 0.505, 0.4969, 0.5945], ["Ga", 0.6646, 0.8291, 0.5909], ["Ga", 0.496, 0.0013, 0.5903], ["Ga", 0.6657, 0.33, 0.5928], ["Ga", 0.8318, 0.667, 0.5922], ["Ga", 0.8263, 0.1591, 0.5913], ["N", 0.1645, 0.6645, 0.5782], ["N", 0.3282, 0.0015, 0.5785], ["N", 0.162, 0.1683, 0.5781], ["N", 0.3347, 0.498, 0.5801], ["N", 0.4991, 0.8339, 0.5773], ["N", 0.4995, 0.3317, 0.5786], ["N", 0.6638, 0.6631, 0.5782], ["N", 0.832, 0.9956, 0.5784], ["N", 0.6637, 0.1648, 0.5775], ["N", 0.8302, 0.4992, 0.5788], ["N", 0.9978, 0.8335, 0.5783], ["N", 0.9928, 0.3322, 0.5788], ["Ga", 0.1644, 0.6662, 0.5366], ["Ga", 0.3324, 0.0007, 0.5373], ["Ga", 0.1656, 0.1662, 0.5374], ["Ga", 0.3341, 0.4975, 0.5372], ["Ga", 0.5017, 0.835, 0.5361], ["Ga", 0.5005, 0.3332, 0.5376], ["Ga", 0.6664, 0.6656, 0.5374], ["Ga", 0.8343, 0.9997, 0.5374], ["Ga", 0.6669, 0.1674, 0.5369], ["Ga", 0.8324, 0.4997, 0.5377], ["Ga", 0.9991, 0.8338, 0.5375], ["Ga", 0.9986, 0.3332, 0.5376], ["N", 0.0, 0.5, 0.5236], ["N", 0.1667, 0.8333, 0.5236], ["N", 0.0, 0.0, 0.5236], ["N", 0.1667, 0.3333, 0.5236], ["N", 0.3333, 0.6667, 0.5236], ["N", 0.3333, 0.1667, 0.5236], ["N", 0.5, 0.5, 0.5236], ["N", 0.6667, 0.8333, 0.5236], ["N", 0.5, 0.0, 0.5236], ["N", 0.6667, 0.3333, 0.5236], ["N", 0.8333, 0.6667, 0.5236], ["N", 0.8333, 0.1667, 0.5236], ["Ga", 0.0, 0.5, 0.4823], ["Ga", 0.1667, 0.8333, 0.4823], ["Ga", 0.0, 0.0, 0.4823], ["Ga", 0.1667, 0.3333, 0.4823], ["Ga", 0.3333, 0.6667, 0.4823], ["Ga", 0.3333, 0.1667, 0.4823], ["Ga", 0.5, 0.5, 0.4823], ["Ga", 0.6667, 0.8333, 0.4823], ["Ga", 0.5, 0.0, 0.4823], ["Ga", 0.6667, 0.3333, 0.4823], ["Ga", 0.8333, 0.6667, 0.4823], ["Ga", 0.8333, 0.1667, 0.4823], ["N", 0.1667, 0.6667, 0.4688], ["N", 0.3333, 1.0, 0.4688], ["N", 0.1667, 0.1667, 0.4688], ["N", 0.3333, 0.5, 0.4688], ["N", 0.5, 0.8333, 0.4688], ["N", 0.5, 0.3333, 0.4688], ["N", 0.6667, 0.6667, 0.4688], ["N", 0.8333, 1.0, 0.4688], ["N", 0.6667, 0.1667, 0.4688], ["N", 0.8333, 0.5, 0.4688], ["N", 0.0, 0.8333, 0.4688], ["N", 1.0, 0.3333, 0.4688], ["Ga", 0.1667, 0.6667, 0.4275], ["Ga", 0.3333, 1.0, 0.4275], ["Ga", 0.1667, 0.1667, 0.4275], ["Ga", 0.3333, 0.5, 0.4275], ["Ga", 0.5, 0.8333, 0.4275], ["Ga", 0.5, 0.3333, 0.4275], ["Ga", 0.6667, 0.6667, 0.4275], ["Ga", 0.8333, 1.0, 0.4275], ["Ga", 0.6667, 0.1667, 0.4275], ["Ga", 0.8333, 0.5, 0.4275], ["Ga", 0.0, 0.8333, 0.4275], ["Ga", 1.0, 0.3333, 0.4275], ["N", 0.0, 0.5, 0.414], ["N", 0.1667, 0.8333, 0.414], ["N", 0.0, 0.0, 0.414], ["N", 0.1667, 0.3333, 0.414], ["N", 0.3333, 0.6667, 0.414], ["N", 0.3333, 0.1667, 0.414], ["N", 0.5, 0.5, 0.414], ["N", 0.6667, 0.8333, 0.414], ["N", 0.5, 0.0, 0.414], ["N", 0.6667, 0.3333, 0.414], ["N", 0.8333, 0.6667, 0.414], ["N", 0.8333, 0.1667, 0.414], ["Ga", 0.0, 0.5, 0.3727], ["Ga", 0.1667, 0.8333, 0.3727], ["Ga", 0.0, 0.0, 0.3727], ["Ga", 0.1667, 0.3333, 0.3727], ["Ga", 0.3333, 0.6667, 0.3727], ["Ga", 0.3333, 0.1667, 0.3727], ["Ga", 0.5, 0.5, 0.3727], ["Ga", 0.6667, 0.8333, 0.3727], ["Ga", 0.5, 0.0, 0.3727], ["Ga", 0.6667, 0.3333, 0.3727], ["Ga", 0.8333, 0.6667, 0.3727], ["Ga", 0.8333, 0.1667, 0.3727], ["N", 0.1667, 0.6667, 0.3592], ["N", 0.3333, 1.0, 0.3592], ["N", 0.1667, 0.1667, 0.3592], ["N", 0.3333, 0.5, 0.3592], ["N", 0.5, 0.8333, 0.3592], ["N", 0.5, 0.3333, 0.3592], ["N", 0.6667, 0.6667, 0.3592], ["N", 0.8333, 1.0, 0.3592], ["N", 0.6667, 0.1667, 0.3592], ["N", 0.8333, 0.5, 0.3592], ["N", 0.0, 0.8333, 0.3592], ["N", 1.0, 0.3333, 0.3592], ["H", 0.3333, 1.0, 0.3377], ["H", 0.1667, 0.1667, 0.3377], ["H", 0.3333, 0.5, 0.3377], ["H", 0.5, 0.8333, 0.3377], ["H", 0.6667, 0.6667, 0.3377], ["H", 0.6667, 0.1667, 0.3377], ["H", 0.8333, 0.5, 0.3377], ["H", 0.0, 0.8333, 0.3377], ["H", 1.0, 0.3333, 0.3377], ["Ga", 0.0107, 0.4911, 0.0022], ["Ga", 0.1729, 0.8363, 0.0], ["Ga", 0.0024, 0.0005, 0.0008], ["Ga", 0.1598, 0.3449, 0.001], ["Ga", 0.3388, 0.6689, 0.9989], ["Ga", 0.3352, 0.1721, 0.9974], ["Ga", 0.5054, 0.5019, 0.9993], ["Ga", 0.6672, 0.8311, 0.0005], ["Ga", 0.507, 0.0091, 0.9969], ["Ga", 0.6714, 0.3352, 0.0009], ["Ga", 0.8396, 0.6684, 0.0016], ["Ga", 0.832, 0.1621, 0.0011], ["N", 0.172, 0.6685, 0.0132], ["N", 0.3384, 0.0052, 0.0124], ["N", 0.1671, 0.1744, 0.0116], ["N", 0.3383, 0.5017, 0.013], ["N", 0.5033, 0.8392, 0.0123], ["N", 0.504, 0.3359, 0.013], ["N", 0.6709, 0.6672, 0.014], ["N", 0.8336, 0.9965, 0.0138], ["N", 0.6694, 0.1688, 0.0138], ["N", 0.8432, 0.501, 0.0132], ["N", 0.0061, 0.8361, 0.0141], ["N", 0.99, 0.3207, 0.0176], ["Ga", 0.168, 0.6677, 0.0546], ["Ga", 0.335, 0.0013, 0.0537], ["Ga", 0.1672, 0.1682, 0.0538], ["Ga", 0.3345, 0.5005, 0.0544], ["Ga", 0.5003, 0.835, 0.0539], ["Ga", 0.4999, 0.3334, 0.0542], ["Ga", 0.6668, 0.6668, 0.0549], ["Ga", 0.8333, 0.9998, 0.0548], ["Ga", 0.6667, 0.1664, 0.0546], ["Ga", 0.8347, 0.4998, 0.0547], ["Ga", 0.0012, 0.8338, 0.0549], ["Ga", 0.9985, 0.3313, 0.0569], ["N", 0.0, 0.5, 0.0683], ["N", 0.1667, 0.8333, 0.0683], ["N", 0.0, 0.0, 0.0683], ["N", 0.1667, 0.3333, 0.0683], ["N", 0.3333, 0.6667, 0.0683], ["N", 0.3333, 0.1667, 0.0683], ["N", 0.5, 0.5, 0.0683], ["N", 0.6667, 0.8333, 0.0683], ["N", 0.5, 0.0, 0.0683], ["N", 0.6667, 0.3333, 0.0683], ["N", 0.8333, 0.6667, 0.0683], ["N", 0.8333, 0.1667, 0.0683], ["Ga", 0.0, 0.5, 0.1096], ["Ga", 0.1667, 0.8333, 0.1096], ["Ga", 0.0, 0.0, 0.1096], ["Ga", 0.1667, 0.3333, 0.1096], ["Ga", 0.3333, 0.6667, 0.1096], ["Ga", 0.3333, 0.1667, 0.1096], ["Ga", 0.5, 0.5, 0.1096], ["Ga", 0.6667, 0.8333, 0.1096], ["Ga", 0.5, 0.0, 0.1096], ["Ga", 0.6667, 0.3333, 0.1096], ["Ga", 0.8333, 0.6667, 0.1096], ["Ga", 0.8333, 0.1667, 0.1096], ["N", 0.1667, 0.6667, 0.1231], ["N", 0.3333, 1.0, 0.1231], ["N", 0.1667, 0.1667, 0.1231], ["N", 0.3333, 0.5, 0.1231], ["N", 0.5, 0.8333, 0.1231], ["N", 0.5, 0.3333, 0.1231], ["N", 0.6667, 0.6667, 0.1231], ["N", 0.8333, 1.0, 0.1231], ["N", 0.6667, 0.1667, 0.1231], ["N", 0.8333, 0.5, 0.1231], ["N", 0.0, 0.8333, 0.1231], ["N", 1.0, 0.3333, 0.1231], ["Ga", 0.1667, 0.6667, 0.1644], ["Ga", 0.3333, 1.0, 0.1644], ["Ga", 0.1667, 0.1667, 0.1644], ["Ga", 0.3333, 0.5, 0.1644], ["Ga", 0.5, 0.8333, 0.1644], ["Ga", 0.5, 0.3333, 0.1644], ["Ga", 0.6667, 0.6667, 0.1644], ["Ga", 0.8333, 1.0, 0.1644], ["Ga", 0.6667, 0.1667, 0.1644], ["Ga", 0.8333, 0.5, 0.1644], ["Ga", 0.0, 0.8333, 0.1644], ["Ga", 1.0, 0.3333, 0.1644], ["N", 0.0, 0.5, 0.1779], ["N", 0.1667, 0.8333, 0.1779], ["N", 0.0, 0.0, 0.1779], ["N", 0.1667, 0.3333, 0.1779], ["N", 0.3333, 0.6667, 0.1779], ["N", 0.3333, 0.1667, 0.1779], ["N", 0.5, 0.5, 0.1779], ["N", 0.6667, 0.8333, 0.1779], ["N", 0.5, 0.0, 0.1779], ["N", 0.6667, 0.3333, 0.1779], ["N", 0.8333, 0.6667, 0.1779], ["N", 0.8333, 0.1667, 0.1779], ["Ga", 0.0, 0.5, 0.2192], ["Ga", 0.1667, 0.8333, 0.2192], ["Ga", 0.0, 0.0, 0.2192], ["Ga", 0.1667, 0.3333, 0.2192], ["Ga", 0.3333, 0.6667, 0.2192], ["Ga", 0.3333, 0.1667, 0.2192], ["Ga", 0.5, 0.5, 0.2192], ["Ga", 0.6667, 0.8333, 0.2192], ["Ga", 0.5, 0.0, 0.2192], ["Ga", 0.6667, 0.3333, 0.2192], ["Ga", 0.8333, 0.6667, 0.2192], ["Ga", 0.8333, 0.1667, 0.2192], ["N", 0.1667, 0.6667, 0.2327], ["N", 0.3333, 1.0, 0.2327], ["N", 0.1667, 0.1667, 0.2327], ["N", 0.3333, 0.5, 0.2327], ["N", 0.5, 0.8333, 0.2327], ["N", 0.5, 0.3333, 0.2327], ["N", 0.6667, 0.6667, 0.2327], ["N", 0.8333, 1.0, 0.2327], ["N", 0.6667, 0.1667, 0.2327], ["N", 0.8333, 0.5, 0.2327], ["N", 0.0, 0.8333, 0.2327], ["N", 1.0, 0.3333, 0.2327], ["H", 0.3333, 1.0, 0.2542], ["H", 0.1667, 0.1667, 0.2542], ["H", 0.3333, 0.5, 0.2542], ["H", 0.5, 0.8333, 0.2542], ["H", 0.6667, 0.6667, 0.2542], ["H", 0.6667, 0.1667, 0.2542], ["H", 0.8333, 0.5, 0.2542], ["H", 0.0, 0.8333, 0.2542], ["H", 1.0, 0.3333, 0.2542], ["O", 0.8186, 0.7879, 0.7948], ["O", 0.3638, 0.6711, 0.9603], ["O", 0.8996, 0.4822, 0.6845], ["O", 0.1526, 0.8121, 0.6297], ["Zr", 0.0193, 0.4275, 0.8194], ["O", 0.583, 0.9348, 0.7253], ["Zr", 0.2835, 0.6967, 0.868], ["Zr", 0.3075, 0.9082, 0.6598], ["O", 0.6679, 0.9661, 0.8017], ["O", 0.7111, 0.6962, 0.8416], ["O", 0.9374, 0.2024, 0.8232], ["O", 0.6552, 0.3054, 0.6315], ["O", 0.1958, 0.9766, 0.762], ["O", 0.7802, 0.498, 0.8572], ["Zr", 0.4321, 0.4182, 0.7147], ["O", 0.8821, 0.6518, 0.9113], ["Zr", 0.667, 0.6711, 0.6576], ["Zr", 0.683, 0.1489, 0.7242], ["O", 0.707, 0.1413, 0.6813], ["O", 0.693, 0.3691, 0.9067], ["O", 0.0227, 0.02, 0.632], ["O", 0.4116, 0.0987, 0.6748], ["O", 0.1097, 0.2211, 0.8783], ["Y", 0.4951, 0.6021, 0.8342], ["Zr", 0.6954, 0.5135, 0.9372], ["O", 0.7553, 0.826, 0.7487], ["O", 0.4325, 0.8363, 0.6719], ["Zr", 0.9069, 0.1723, 0.8665], ["Y", 0.6679, 0.3304, 0.7804], ["Zr", 0.8481, 0.9823, 0.8117], ["O", 0.8701, 0.4512, 0.804], ["O", 0.1732, 0.8403, 0.9608], ["O", 0.6406, 0.8098, 0.6294], ["Zr", 0.9722, 0.8593, 0.7609], ["O", 0.4668, 0.5986, 0.7897], ["O", 0.5392, 0.057, 0.9588], ["Zr", 0.1758, 0.8457, 0.8234], ["O", 0.1673, 0.9175, 0.9082], ["O", 0.6965, 0.8569, 0.6806], ["Y", 0.0981, 0.2323, 0.7221], ["Zr", 0.8259, 0.9829, 0.9381], ["O", 0.8278, 0.1458, 0.9614], ["O", 0.2785, 0.2609, 0.6895], ["O", 0.9558, 0.3756, 0.8624], ["O", 0.6685, 0.8381, 0.9082], ["O", 0.4058, 0.7645, 0.9058], ["O", 0.5504, 0.097, 0.9047], ["O", 0.891, 0.9821, 0.8537], ["Y", 0.3619, 0.9208, 0.7547], ["O", 0.1413, 0.6365, 0.8339], ["O", 0.5432, 0.5311, 0.9605], ["O", 0.0079, 0.0481, 0.7829], ["O", 0.322, 0.1997, 0.6302], ["Zr", 0.5808, 0.9422, 0.8889], ["O", 0.794, 0.1033, 0.9067], ["Y", 0.1698, 0.541, 0.9337], ["O", 0.1037, 0.442, 0.9734], ["Zr", 0.9744, 0.6585, 0.6586], ["Zr", 0.798, 0.9478, 0.7173], ["O", 0.6596, 0.5083, 0.799], ["O", 0.8149, 0.6673, 0.6839], ["O", 0.596, 0.4437, 0.7441], ["Zr", 0.8425, 0.6343, 0.8217], ["O", 0.9861, 0.5093, 0.6318], ["O", 0.5404, 0.1311, 0.7549], ["O", 0.3185, 0.4805, 0.9186], ["Zr", 0.5008, 0.2856, 0.6551], ["O", 0.3482, 0.1995, 0.8906], ["O", 0.1346, 0.3347, 0.6305], ["O", 0.5602, 0.1888, 0.8212], ["O", 0.1462, 0.4334, 0.789], ["O", 0.6923, 0.3532, 0.9617], ["O", 0.5049, 0.8052, 0.8519], ["O", 0.9967, 0.9919, 0.724], ["O", 0.2512, 0.4675, 0.719], ["O", 0.1199, 0.6249, 0.8954], ["O", 0.3137, 0.7078, 0.7464], ["O", 0.4981, 0.576, 0.684], ["Zr", 0.6335, 0.9717, 0.6534], ["O", 0.5867, 0.3921, 0.6913], ["Y", 0.4309, 0.7113, 0.7069], ["O", 0.4981, 0.605, 0.7377], ["O", 0.3352, 0.1772, 0.9596], ["Y", 0.1239, 0.0203, 0.8736], ["Y", 0.229, 0.1516, 0.7871], ["O", 0.9781, 0.9708, 0.9619], ["Zr", 0.7765, 0.5073, 0.7149], ["O", 0.356, 0.8951, 0.7989], ["Y", 0.5618, 0.2898, 0.8648], ["Zr", 0.6456, 0.6281, 0.7666], ["Zr", 0.5295, 0.9903, 0.8248], ["Y", 0.9044, 0.3124, 0.6584], ["O", 0.9995, 0.7891, 0.8514], ["O", 0.5375, 0.492, 0.6328], ["O", 0.8339, 0.6794, 0.6308], ["Zr", 0.5061, 0.6678, 0.9329], ["O", 0.9246, 0.3919, 0.9232], ["O", 0.8535, 0.6589, 0.745], ["O", 0.7814, 0.3535, 0.7379], ["O", 0.2924, 0.3148, 0.7532], ["O", 0.8483, 0.6659, 0.9626], ["O", 0.6033, 0.5784, 0.9076], ["Zr", 0.1433, 0.1911, 0.6534], ["Y", 0.7901, 0.7504, 0.8823], ["Zr", 0.3127, 0.3662, 0.8848], ["O", 0.8597, 0.1438, 0.7322], ["O", 0.3406, 0.901, 0.855], ["Zr", 0.7186, 0.2195, 0.9339], ["O", 0.4811, 0.9774, 0.6283], ["O", 0.9391, 0.9315, 0.9095], ["Zr", 0.3017, 0.5319, 0.7616], ["O", 0.6683, 0.828, 0.9609], ["O", 0.794, 0.128, 0.6295], ["O", 0.6851, 0.0811, 0.8568], ["O", 0.0234, 0.7518, 0.7946], ["O", 0.0056, 0.2054, 0.6801], ["Y", 0.3602, 0.0484, 0.9316], ["O", 0.4578, 0.4058, 0.8538], ["Zr", 0.0162, 0.83, 0.937], ["O", 0.2064, 0.0445, 0.828], ["O", 0.2985, 0.5229, 0.86], ["O", 0.1412, 0.7812, 0.6832], ["Zr", 0.9097, 0.4979, 0.8893]]}, "definitions": "The barrier for holes is the channel's valence edge less the insulator's, and that for electrons is the insulator's conduction edge less the channel's. By our own rule, the glass's valence edge passes over one filled level for every 20 anions, which in oxides usually puts it 0.2 to 0.7 eV under the highest, and with nitrogen can put it further. Its conduction edge passes over up to as many empty levels that are spread over fewer than ten atoms.", "run_times": ["r²SCAN and HSE06 on the channel's crystal (4 atoms): 11 s on 16 vCPUs (Intel Xeon).", "melt, quench and vibrations of the glass with PET-MAD, 6 runs (97 atoms): 1,928 to 1,986 s each on 4 vCPUs (AMD EPYC).", "r²SCAN relaxation of the glass in the DFT code, 6 runs (97 atoms): 87 to 364 s each on 16 vCPUs (AMD EPYC, Intel Xeon).", "levels of the glass in the DFT code, once with HSE06 and twice with dielectric-dependent PBE0, 6 runs (97 atoms): 186 to 723 s each on 16 vCPUs (AMD EPYC, Intel Xeon).", "melt and quench of the insulator on the channel with PET-MAD, 10 runs (291 atoms): 1,089 to 2,167 s each on 16 vCPUs (AMD EPYC).", "r²SCAN relaxation of the stack in the DFT code, 10 runs (381 atoms): 472 to 1,121 s each on 16 vCPUs (Intel Xeon)."]}